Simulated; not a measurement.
{"series": "Selective deposition: Mo(C₆H₆)₂ [bis(benzene)molybdenum], with no inhibitor, on two surfaces. The first is each member in turn, and the second is amorphous SiO₂ with 4.1 OH per nm²", "what_changes": "the first surface", "about": "These values are gathered from the members' own records, and the series may have further members that aren't given here. A pair of members is compared in the methods that have both. The methods disagree on it if two put it in opposite orders, each by more than any stated margin, and it's otherwise too close to tell if one is within that margin. Signs are counted likewise. A percentage is null where the mean size is within the margin. Agreement between methods doesn't show that they're right.", "quantities": [{"quantity": "the precursor's binding energy on the first clean surface less that on the second, in eV, which is negative where the first binds it more strongly", "methods_and_checks": ["Plane-wave PAW DFT, on periodic slabs. Learned potentials quenched any glass and proposed the poses and paths, and r²SCAN+rVV10 refined the lowest, so it gives the structures, bond lengths and charges. The other functionals' energies are single points on those structures, with hybrids only where the slab has a gap. A lower pose or path may exist, and only a few sorts of first reaction were searched. This method's transition states missed our check against measurements: r²SCAN+rVV10 put 18 of 19, mostly of small molecules on silicon and metals, lower against the gas than experiments do, and was off by 0.38 eV on average (76% of their mean size, or 3.7 decades in a rate at 250 °C), and rev-vdW-DF2 by 0.30 eV (59%). A second check judged r²SCAN+rVV10's mean errors by pass marks that we fixed beforehand. Its measurements are mostly of small molecules, and its desorptions mostly of weakly bound ones, near 200 K. The 55 free-energy barriers to desorption from metals were 22% off, mostly too high, which passes, but is no better than guessing one value for all (rev-vdW-DF2 was 30% off, mostly too low, and misses). Without Au and Ag r²SCAN+rVV10's error is 32%, which would miss. The 31 on bare oxides and graphite were 18% off, which passes (rev-vdW-DF2 was 29% off, and misses). The 20 prefactors of desorption were 1.5 decades off, mostly too high, which only just passes, but is no better than guessing one value for all. The 16 free-energy barriers to a first reaction on metals were 26% off, mostly too low, which misses (rev-vdW-DF2 was 26% off, mostly too low, and misses). The 14 free-energy barriers to a layer's decomposition on metals were 51% off, mostly too high, which misses, and is no better than guessing one value for all (rev-vdW-DF2 was 50% off, and misses). The worst was four times too high, in a perfect layer that left its fragments no free site, and 3 more layers gave no value. The 10 chances that a precursor reacts at a collision were 4.2 decades off, too high in 8, which misses, and is no better than guessing one value for all (rev-vdW-DF2 was 4.0 decades off, too high in 8, and misses). About half of those references are our estimates from the dose that saturates a face, whereas the calculation is for its best site. The 12 chances that H₂ or CH₄ reacts at a collision with a metal were 1.6 decades off, too high in 12, which passes (rev-vdW-DF2 was 1.0 decades off, too high in 10, and passes). The 43 full layers' densities were 27% off, which misses. On metals the outcome was right for 42 of 43 molecules that react on heating, and 18 of 27 that leave whole, which misses. Another 5 of its slowest cases hadn't ended. No rate was checked for a precursor of Mo, Ru or Hf, on a native oxide, or for any precursor on a layer. These are calculated steps on ideal slabs, and no forecast of whether or where a film grows, even where the methods agree. A rule that we built on such steps called 22 of 50 published cases of selective deposition rightly (44%), where always saying “no selectivity” gets 25."], "members": [{"member": "Cu₂O(100) with 5.6 bridging OH per nm² (a model of copper's native oxide)", "note": "Its binding on oxidised Cu has these doubts. Its binding on SiO₂ has these doubts. ", "r²SCAN+rVV10": 0.1, "rev-vdW-DF2": 0.22, "optB88-vdW": 0.26, "HSE06-D3(BJ)": 0.09}, {"member": "Si(100)-(2×1), with one H on each dimer atom", "note": "Its binding on H-terminated Si has these doubts. Its binding on SiO₂ has these doubts. Our H-terminated Si(100) is taken to keep all its H, but a dimer's loss of H₂ costs only 2.2 eV on average in r²SCAN+rVV10. So a hot face has some bare dimers, whose reactions are left out, and can outweigh those that are given.", "r²SCAN+rVV10": 0.48, "rev-vdW-DF2": 0.37, "optB88-vdW": 0.46, "HSE06-D3(BJ)": 0.42}, {"member": "TiN(111), with a full layer of O in the places of the next N, and H on one O in three", "note": "Its binding on SiO₂ has these doubts. Our oxidised TiN ends in a closed, ordered layer, in which each O is bonded to three Ti, with no terminal OH or open Ti. In r²SCAN+rVV10 at 250 °C, eight inhibitors reacted 3 to 26 decades more slowly on it than on our amorphous TiO₂, so a real, disordered oxide on TiN may be far more reactive.", "r²SCAN+rVV10": 0.06, "rev-vdW-DF2": 0.05, "optB88-vdW": 0.1}, {"member": "a disordered RuO₂ layer on Ru(0001), with 3.8 OH per nm² (a model of ruthenium's native oxide)", "note": "Its binding on oxidised Ru has these doubts. The bound molecule is an ion, with a Bader charge of +0.9 e and no bond to the face. Its periodic images repel it, so a lone one would bind more strongly. The lowest pose, at -2.66 eV in r²SCAN+rVV10, has one of the molecule's own bonds open. It isn't taken as the bound molecule, as a reaction's path opens such a bond on its way. That can be easy, and a molecule that settles in that pose is held more firmly, and may face higher barriers, than is given. No result was reached for scission of its Mo–C₆H₆ bond, which might be fast. No result was reached for addition of the face's O–H to its C₆H₆ ligand and its Mo, which might be fast. Its binding on SiO₂ has these doubts. ", "r²SCAN+rVV10": -1.04, "rev-vdW-DF2": -0.73, "optB88-vdW": -0.8}, {"member": "amorphous MoO₃ with 4.1 OH per nm² (a model of molybdenum's native oxide)", "note": "Its binding on oxidised Mo has these doubts. In r²SCAN+rVV10 both the bound molecule and the face have gained spin, so an electron has probably moved between them, and the binding includes that. The bound molecule is an ion, with a Bader charge of +1.0 e and no bond to the face. D3's coefficients for Mo switch near these structures, by a step of about 0.18 eV for each such atom, so HSE06-D3(BJ)'s values are less sure. Its binding on SiO₂ has these doubts. ", "r²SCAN+rVV10": -1.76, "rev-vdW-DF2": -1.44, "optB88-vdW": -1.56, "HSE06-D3(BJ)": -1.99}, {"member": "amorphous Si₃N₄ with 4.3 NH₂ and 4.3 NH per nm²", "note": "Its binding on Si₃N₄ has these doubts. Its binding on SiO₂ has these doubts. ", "r²SCAN+rVV10": 0.24, "rev-vdW-DF2": 0.23, "optB88-vdW": 0.28, "HSE06-D3(BJ)": 0.2, "ωB97M-V": 0.21}, {"member": "amorphous WO₃ with 4.1 OH per nm² (a model of tungsten's native oxide)", "note": "Its binding on oxidised W has these doubts. In r²SCAN+rVV10 both the bound molecule and the face have gained spin, so an electron has probably moved between them, and the binding includes that. The bound molecule is an ion, with a Bader charge of +0.8 e and no bond to the face. D3's coefficients for W switch near these structures, by a step of about 0.13 eV for each such atom, so HSE06-D3(BJ)'s values are less sure. Its binding on SiO₂ has these doubts. ", "r²SCAN+rVV10": -0.42, "rev-vdW-DF2": -0.32, "optB88-vdW": -0.36, "HSE06-D3(BJ)": -0.28}, {"member": "bare C54-TiSi₂(001)", "note": "Its binding on TiSi₂(001) has these doubts. The lowest pose, at -2.43 eV in r²SCAN+rVV10, has one of the molecule's own bonds open. It isn't taken as the bound molecule, as a reaction's path opens such a bond on its way. That can be easy, and a molecule that settles in that pose is held more firmly, and may face higher barriers, than is given. Its binding on SiO₂ has these doubts. ", "r²SCAN+rVV10": 0.14, "rev-vdW-DF2": 0.07, "optB88-vdW": 0.24}, {"member": "bare Co(0001)", "note": "Its binding on Co(0001) has these doubts. The bound molecule comes within 1.8 Å of its periodic image, so its energy includes that contact. The bound molecule has a bond far longer than in the gas (Mo–C, by 135%), so it's only loosely called whole. Its binding, and the barriers that count from it, are those of a molecule that has already opened or partly come apart. Its binding on SiO₂ has these doubts. ", "r²SCAN+rVV10": -1.03, "rev-vdW-DF2": -1.23, "optB88-vdW": -0.88}, {"member": "bare Cu(111)", "note": "Its binding on SiO₂ has these doubts. ", "r²SCAN+rVV10": -0.01, "rev-vdW-DF2": 0.02, "optB88-vdW": 0.13}, {"member": "bare Pt(111)", "note": "Its binding on Pt(111) has these doubts. The bound molecule comes within 2.1 Å of its periodic image, so its energy includes that contact. The bound molecule has a bond far longer than in the gas (Mo–C, by 87%), so it's only loosely called whole. Its binding, and the barriers that count from it, are those of a molecule that has already opened or partly come apart. The program warned of the electronic state or energy of the bound molecule (unconfirmed nonmagnetic state). Its binding on SiO₂ has these doubts. ", "r²SCAN+rVV10": -2.63, "rev-vdW-DF2": -1.97, "optB88-vdW": -1.62}, {"member": "bare Ru(0001)", "note": "Its binding on Ru(0001) has these doubts. The bound molecule comes within 2.3 Å of its periodic image, so its energy includes that contact. The bound molecule has a bond far longer than in the gas (Mo–C, by 143%), so it's only loosely called whole. Its binding, and the barriers that count from it, are those of a molecule that has already opened or partly come apart. Its binding on SiO₂ has these doubts. ", "r²SCAN+rVV10": -3.4, "rev-vdW-DF2": -3.03, "optB88-vdW": -2.61}, {"member": "bare TiN(100)", "note": "Its binding on SiO₂ has these doubts. ", "r²SCAN+rVV10": 0.17, "rev-vdW-DF2": 0.22, "optB88-vdW": 0.33}, {"member": "bare cubic TaN(100), distorted", "note": "Its binding on TaN(100) has these doubts. The lowest pose, at -1.77 eV in r²SCAN+rVV10, has one of the molecule's own bonds open. It isn't taken as the bound molecule, as a reaction's path opens such a bond on its way. That can be easy, and a molecule that settles in that pose is held more firmly, and may face higher barriers, than is given. The single point of the bound molecule has a force of 0.23 eV/Å, where the run that made its structure had 0.02. That run had no spin, and the single point has moments. Its binding on SiO₂ has these doubts. Our TaN(100) has only three planes, which may be too few. ", "r²SCAN+rVV10": -0.06, "rev-vdW-DF2": 0.09, "optB88-vdW": 0.26}, {"member": "wurtzite CoO(0001) with 5.7 bridging OH per nm² (a model of cobalt's native oxide)", "note": "Its binding on oxidised Co has these doubts. Its binding on SiO₂ has these doubts. On the cobalt oxide, rev-vdW-DF2 and optB88-vdW nearly close the slab's gap (to 0.1 and 0.2 eV, against 0.9 in r²SCAN+rVV10 and 2.6 in HSE06-D3(BJ)), so their values there deserve less trust. For two layers' loss by heat they put the products 0.4 to 1.1 eV (18 to 36%) below r²SCAN+rVV10's, where HSE06-D3(BJ) put them 0.3 eV above.", "r²SCAN+rVV10": 0.25, "rev-vdW-DF2": 0.28, "optB88-vdW": 0.33, "HSE06-D3(BJ)": 0.35}]}]}